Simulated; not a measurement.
{"material": "amorphous Si₅₆Al₁₇Ge₁₆Zr₁₁ oxide", "nominal_atomic_percent": {"Al": 5.83, "Ge": 5.49, "O": 65.69, "Si": 19.21, "Zr": 3.77}, "how_its_cells_were_made": "The learned potential PET-MAD-S 1.6 cooled 6 melts of about 100 atoms (starting temperature 3600 to 4300 K) at 79 to 94 K/ps, with its pressure corrected to DFT's, to 45% of their starting temperature, and then to 300 K in a few ps. VASP, in r²SCAN+rVV10 without spin, then relaxed each glass's atoms and volume at 0 K. Springs kept the hot anions from pairing. So fast a quench leaves more disorder than a real glass has, and the composition may really crystallise or unmix.", "cell": "Number 6 of 6. One cell's values scatter about the glass's.", "atoms_in_the_cell": {"Al": 6, "Ge": 6, "O": 67, "Si": 19, "Zr": 4}, "structure": {"method": "A learned potential's quench, last relaxed in r²SCAN+rVV10 by our DFT code.", "cubic_cell_side_angstrom": 11.367, "positions_angstrom": {"Al": [[2.95, 10.89, 5.26], [3.01, 10.07, 10.41], [0.47, 7.03, 7.3], [4.94, 2.78, 8.01], [2.28, 7.97, 5.05], [1.32, 9.52, 2.74]], "Ge": [[7.54, 1.2, 7.91], [9.92, 4.56, 0.25], [5.06, 1.25, 10.47], [7.13, 10.23, 9.85], [7.93, 6.59, 1.62], [6.52, 8.09, 7.75]], "O": [[9.17, 5.45, 5.57], [9.93, 4.21, 9.93], [2.41, 9.5, 4.16], [5.43, 4.38, 2.36], [10.66, 2.41, 5.62], [1.25, 8.44, 8.08], [8.14, 11.23, 8.83], [2.34, 3.74, 5.09], [0.21, 8.11, 10.81], [10.79, 5.63, 3.45], [1.9, 10.7, 1.66], [11.13, 3.71, 7.75], [11.15, 1.09, 7.87], [1.34, 1.72, 0.84], [3.44, 8.79, 0.17], [10.46, 3.16, 1.08], [7.77, 10.17, 0.08], [6.24, 6.74, 1.3], [2.14, 10.46, 6.86], [4.03, 5.52, 6.13], [3.3, 8.19, 6.43], [1.43, 5.72, 6.7], [2.31, 6.3, 4.33], [9.22, 3.54, 3.74], [6.66, 0.8, 6.47], [8.61, 10.4, 2.47], [6.23, 1.89, 8.87], [9.14, 0.9, 4.15], [3.76, 6.52, 1.83], [10.64, 10.13, 6.05], [7.22, 10.46, 4.62], [6.24, 9.61, 6.97], [0.35, 5.99, 9.21], [10.12, 7.07, 7.41], [6.86, 1.09, 2.9], [4.61, 2.55, 4.35], [7.09, 8.57, 9.32], [8.18, 5.99, 3.23], [4.6, 5.0, 11.33], [8.85, 8.02, 1.27], [5.7, 2.04, 0.45], [10.38, 10.07, 0.52], [4.01, 2.51, 9.6], [4.65, 10.82, 5.32], [3.37, 5.28, 8.65], [5.19, 7.04, 8.05], [1.45, 4.03, 2.03], [5.54, 10.96, 10.05], [9.37, 8.03, 5.06], [2.41, 1.1, 4.92], [1.64, 7.85, 1.96], [10.36, 9.82, 9.2], [11.14, 9.31, 3.48], [1.2, 3.79, 10.11], [2.17, 6.42, 11.18], [3.41, 0.34, 11.11], [11.19, 5.81, 0.55], [0.58, 7.93, 5.56], [11.36, 2.03, 3.16], [8.39, 5.24, 0.61], [3.6, 1.4, 2.13], [5.63, 4.35, 7.84], [8.82, 2.32, 7.55], [7.54, 7.11, 6.77], [3.79, 2.33, 6.84], [1.26, 10.4, 10.18], [3.57, 9.49, 8.87]], "Si": [[5.09, 5.58, 1.4], [6.15, 10.75, 5.81], [0.49, 2.71, 1.78], [11.22, 9.67, 10.54], [3.32, 2.39, 5.29], [2.89, 7.52, 0.89], [9.31, 5.13, 4.01], [0.61, 6.62, 10.7], [4.64, 5.58, 7.63], [10.72, 8.92, 4.98], [10.41, 2.35, 7.2], [0.0, 4.32, 9.19], [7.91, 0.06, 3.51], [8.9, 9.65, 1.1], [2.52, 5.22, 5.65], [10.08, 2.2, 4.15], [9.05, 6.94, 6.24], [2.7, 9.07, 7.62], [2.57, 0.69, 1.16]], "Zr": [[3.16, 4.27, 10.24], [5.34, 2.33, 2.52], [1.13, 5.84, 2.65], [0.14, 10.55, 7.75]]}}, "density": {"method": "The volume that VASP's r²SCAN+rVV10 gave after the learned potential's quench.", "known_error": "It was 4% from the measured density (root mean square) in 45 oxide glasses and dense films.", "g_per_cm3": 2.9}, "thermal_conductivity": {"method": "Calculated by the harmonic theory of Allen and Feldman, in r²SCAN+rVV10 without spin, by our plane-wave PAW DFT code. That relaxed the cell's atoms again at its volume, to 0.003 eV/Å, and found its force constants by perturbation theory, at 500 eV and Γ. They were interpolated to 4×4×4 wavevectors, with the long-ranged forces of the Born charges. A mode's diffusivity sums its couplings to the others by the heat flux, and we gave that sum's delta function a Gaussian's standard deviation of 1.3 meV, which is four spacings of the lower half of the modes. The modes have Bose–Einstein statistics, and the structure is frozen at every temperature. Anharmonicity, the long free paths of sound waves, any electrons' heat and a film's interfaces are left out.", "known_error": "It usually reads low, and it failed its check on films. For about 55 bulk oxide glasses at room temperature, it gave a median 0.8 of the measured value, and 0.65 to 1.1 for eight in ten. About a quarter of those were measured as diffusivities, which we multiplied by our own heat capacities. For 19 oxide and nitride films the median was 0.8 too, but that range was 0.5 to 1.6, and it predicted the changes between one laboratory's films no better than assuming none. In–Zn and In–Ga–Zn oxides read 0.45 to 0.75, and no oxide of Hf or Zr could be checked. Other temperatures are nearly unchecked, and the cold values can be much lower still, as Si₃N₄'s was at 100 K.", "at_300_k_w_per_m_k": 0.725, "along_x_y_and_z_at_300_k_w_per_m_k": [0.629, 0.807, 0.739], "by_temperature_w_per_m_k": {"100 K": 0.398, "150 K": 0.531, "200 K": 0.618, "250 K": 0.679, "300 K": 0.725, "400 K": 0.787, "500 K": 0.826, "600 K": 0.852}}, "dielectric_response": {"method": "Perturbation theory in r²SCAN+rVV10 by our DFT code, on a shifted 2×2×2 mesh, with the ions' part from the harmonic modes at Γ. One soft mode can dominate that part in a cell.", "known_error": "These weren't themselves checked against measurements. In 356 oxide cells both constants were a median 2% above those of a method in VASP, whose static constant erred by about 25% against measured oxides. That one was 1.6 to 1.8 times too high for five of nine films with much La or Zr, and only 0.4 to 0.6 of the four highest measured constants, those of Nb₂O₅, SrTa₂O₆, LaLuO₃ and a bismuth borate.", "electronic_dielectric_constant": 2.51, "static_dielectric_constant": 5.62, "mean_born_charges_e": {"Al": 2.73, "Ge": 3.31, "O": -1.73, "Si": 3.3, "Zr": 4.22}}, "run_times": ["r²SCAN+rVV10 relaxation, perturbation theory with a field and Allen–Feldman sums in our DFT code (102 atoms): 559 s on 16 vCPUs (AMD EPYC)."]}